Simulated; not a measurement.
{"formula": "SrLaGaO4", "space_group": "I4mm", "property": "point defect", "of": {"defect": "Sr vacancy"}, "method": {"name": "r²SCAN supercell at one k-point, searched from several starting structures in PBEsol, corrected for its size, and set against HSE06's band edges", "program": "VASP 6.6.1, with our DFT code for the band edges and the permittivity, and pydefect 0.10.1 for the correction", "known_error": "This sort of defect wasn't checked systematically, but donors' levels deeper than 0.1 eV were 0.4 eV from measured ones on average, and anion vacancies' 0.6 eV, and localised holes were up to 0.8 eV too deep; formation energies were 0.5 eV off for Schottky and Frenkel pairs, nearly all in halides, and a like calculation of neutral oxygen vacancies was 0.8 eV off."}, "notes": ["Charges from +2 to −2 were calculated, in a supercell of 63 atoms whose images lie 10.3 Å apart. There, at one mean-value k-point, away from Γ, VASP relaxed 30 defect structures with PBEsol, and then, with r²SCAN, the best at each charge that the defect held. A relaxation stops, often at its first step in the second functional, once it is predicted to gain under 4 meV more in the first or 8 meV in the second, and that gain is counted. One that runs out of steps may have up to 50 meV left. The size correction (after Kumagai and Oba) uses a static permittivity of 21 to 29 by axis.", "At a charge of 0 or above, the vacancy's holes can bond the anions around it in many ways. So further starting structures brought those anions together, or moved one towards the empty site. The most promising new structures, if any, were also relaxed in r²SCAN, and count where it finds them clearly lower. A still lower one isn't ruled out. Much of the conduction-band bottom lies on La, whose 4f levels r²SCAN misplaces, so the defect's levels are less sure than usual.", "The remaining notes are on the crystal's structure and ground state.", "The gap in r²SCAN is typically 20 to 30% too narrow, by our tests."], "caution": "Some of these results are doubtful; see the notes after them.", "structure": {"cell": {"a": 3.849, "c": 12.575}, "sites": [["Sr", "2a", 0, 0, 0], ["La", "2a", 0, 0, 0.2836], ["Ga", "2a", 0, 0, 0.6353], ["O", "2a", 0, 0, 0.4739], ["O", "2a", 0, 0, 0.8068], ["O", "4b", 0, 0.5, 0.147]], "relaxed_in": "r²SCAN", "starting_structure": "a calculated one from the Materials Project"}, "values": {"host_band_gap_eV": 4.79, "stable_charges": [1, -1, -2], "further_charges_may_be_stable": true, "transition_levels": [{"charges": "+1/-1", "above_valence_band_eV": null, "below_conduction_band_eV": null}, {"charges": "-1/-2", "above_valence_band_eV": 1.41, "below_conduction_band_eV": 3.38, "kind": "hole localised at the defect"}], "formation_energy_with_fermi_level_at_valence_band_top_eV": {"+2": 3.57, "+1": 2.66, "0": 3.78, "-1": 4.8, "-2": 6.2}, "formation_energy_with_fermi_level_in_mid_gap_eV": 1.42, "growth_for_these_energies": {"favours_the_defect": "most", "chemical_potentials_from_elements_at_0_K_eV": {"Sr": -4.93}, "in_equilibrium_with": ["O₂ gas at 1000 K and 1 bar", "solid La₃GaO₆ from the Materials Project", "solid Sr₃Ga₄O₉ from the Materials Project"]}, "opposite_growth": {"chemical_potentials_from_elements_at_0_K_eV": {"Sr": -2.14}, "in_equilibrium_with": ["solid La₃GaO₆ from the Materials Project", "solid SrGa₄ from the Materials Project", "solid SrO from the Materials Project"], "adds_to_formation_energy_eV": 2.79}, "unpaired_electrons": {"+1": 1, "-1": 1, "-2": 0}, "capture_of_a_carrier": {"charge_before": -1, "captures": "electron", "zero_phonon_line_eV": 3.38, "relaxation_energy_eV": 1.35, "mean_phonon_energy_meV": 38, "huang_rhys_factor": 35.7, "classical_barrier_to_nonradiative_capture_eV": 0.76, "emission_peak_if_radiative_eV": 2.03, "emission_width_at_300_K_eV": 0.67}}, "ground_state": {"method": "r²SCAN", "program": "our DFT code", "energy_above_hull_meV_per_atom": 0, "magnetic_order": "none"}, "notes_on_the_results": {"notes": ["Aligned by the mean electrostatic potential, HSE06's valence-band top lies 0.75 eV below r²SCAN's, and its conduction-band bottom 0.28 eV above r²SCAN's, whose gap is 3.76 eV with the supercell's settings. Unless it is said below, a deep level stays put while those edges move, so its depth changes by that edge's shift.", "The level (+1/−1) isn't settled, since if the localised hole comes out too deep, it comes out too near the valence band. The crossing (+1/−2) doesn't depend on that, and lies 1.18 eV above the valence-band top. At the level (−1/−2) the hole is localised on a single O (one with 1 Ga and 4 La neighbours). Its energy is taken from the orbital that it empties, in the distorted cell with that orbital filled, since r²SCAN would spread it out, and moves with the valence-band top from r²SCAN to HSE06.", "At a charge of −2, its 9 nearest O (at first 2.43 to 2.74 Å away) move by up to 0.2 Å outwards. At a charge of +1, with one unpaired electron and 85% of the atoms' spin on two O, one O atom nearby moves 2.1 Å, and then has 1 O at 1.36 Å. At a charge of −1 the defect has the localised hole. 79% of its orbital is on one O. The O's bond to Ga, of 2.05 Å, lengthens by 0.49 Å, and its 4 bonds to La, of 2.66 to 2.70 Å, lengthen by between 0.11 and 0.13 Å. The O moves 0.34 Å relative to those neighbours.", "At a charge of −1 the defect can capture an electron from the conduction-band bottom, which frees 3.38 eV. The atoms then move, by 3.4 amu^½ Å in mass-weighted distance, and give 1.35 eV to phonons, so the emission peaks at 2.03 eV. Of that relaxation, 0.41 eV is the correction for the cell's size, mostly for the ions' polarisation beyond it. The motion and its forces are only those within the cell. By the forces that set off that motion, the phonons' mean energy is 38 meV, and so the Huang–Rhys factor is 36. That makes the band 0.53 eV wide at half its height in the cold, and 0.67 eV at 300 K. The two states' parabolas cross 0.76 eV up, which is the classical barrier to capture without light. Any error in HSE06's gap passes into these energies. Stiff modes rule the phonons' mean energy, so the Huang–Rhys factor is a lower bound. In our tests in GaN, this method's emission peaks were 0.15 to 0.9 eV too low.", "With the Fermi level at the valence-band top, La on Sr's site and a distant vacancy of La together cost 0.5 eV less, so there this vacancy may turn into such a pair. By this method a hole also traps itself in the perfect crystal, by 0.59 eV, so no more than the rest of its depth binds it to the defect.", "These numbers aren't settled, and are only for information. Counted from the valence-band top, the runs put the level (+1/−1) at 1.07 eV.", "O₂ is taken as no richer than at 1000 K and 1 bar, and all else is at 0 K. With the Fermi level less than 1.68 eV below the conduction-band bottom its energy is below zero, so it would form until it had pushed the Fermi level back.", "Only the nearest neighbours are listed, so longer bonds may be left out. HSE06 often makes so wide a gap too narrow, by a few tenths of an eV or, in the widest, by over 2 eV, so levels may lie further from one edge or both than is given, and one just inside the true gap may be missed. The edges' error also passes into the formation energies of charged states, and of those with a shallow or localised carrier."]}, "run_times": {"this_property": ["Our DFT code, r²SCAN single point (7 atoms, 100 k-points): 5 s on 4 vCPUs (Intel Xeon).", "Our DFT code, HSE06 single point with band energies (7 atoms, 75 k-points, bands at 4 k-points): 23 s on 16 vCPUs (Intel Xeon).", "Our DFT code, r²SCAN single point with band energies (7 atoms, 243 k-points, bands at 4 k-points): 5 s on 4 vCPUs (Intel Xeon).", "Our DFT code, r²SCAN DFPT Γ-point phonons, permittivity and Born charges with their ground state (7 atoms, 100 k-points, further k-points of its own for the field's response): 29 s on 4 vCPUs (AMD EPYC).", "pydefect, finite-size charge corrections, 31 runs: 2 to 5 s each on 4 vCPUs, summing to 86 s.", "Its runs, timed or not, include those on the perfect crystal, and any on an element, but not those behind its hull of competing phases."]}}